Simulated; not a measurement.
{"formula": "C14H6N2O4", "space_group": "P-1", "property": "orbital make-up of the electronic states", "method": {"name": "r²SCAN+rVV10, with Löwdin's projections of the states", "program": "our DFT code", "known_error": "In our tests on 61 crystals, our DFT code and VASP agreed within 0.05 eV on a centre and 1 point on a share nine times in ten, but another choice of orbitals often changes a share by 10 to 60% of itself, and typically moves a centre by 0.1 eV, or by 0.3 for an early metal's d and 0.7 for a metal's p."}, "notes": ["Our DFT code projects the states on free atoms' orbitals, made orthogonal by Löwdin's method, and our own script averages over energy, so counts and shares are approximate.", "A shell's centre is the mean energy of the middle 80% of its filled states, over all its element's atoms, and its marks are the means around their 10% and 90% points. Its count includes its share of the bonds, so a formally empty shell has one too.", "Energies are from the valence-band top, and states are counted down to −12 eV. A shell may have gaps between its marks, so its centre is a mean and needn't be a level. Weight in a distant band can pull a mark far out, and the centre too.", "The shares of the highest filled and the lowest empty state are means over any states that are degenerate with them. Those within 0.3 eV can differ, since a flatter band nearby can outweigh that state.", "The rest of the states lies in shells that aren't named, such as most elements' outer s, or in no orbital, as between the atoms."], "caution": "Some of these results are doubtful; see the notes after them.", "structure": {"cell": {"a": 7.582, "b": 8.061, "c": 8.797, "alpha": 88.81, "beta": 70.11, "gamma": 80.43}, "sites": [["C", "2i", 0.0069, 0.2816, 0.1157], ["C", "2i", 0.0182, 0.7846, 0.4172], ["C", "2i", 0.0593, 0.9206, 0.4905], ["C", "2i", 0.0786, 0.9442, 0.0082], ["C", "2i", 0.1126, 0.7749, 0.9525], ["C", "2i", 0.1375, 0.1943, 0.6336], ["C", "2i", 0.1461, 0.621, 0.3916], ["C", "2i", 0.1605, 0.1707, 0.1343], ["C", "2i", 0.1958, 0.0042, 0.0817], ["C", "2i", 0.2158, 0.902, 0.5456], ["C", "2i", 0.2547, 0.037, 0.6156], ["C", "2i", 0.2781, 0.6594, 0.9658], ["C", "2i", 0.3372, 0.7358, 0.5284], ["C", "2i", 0.3541, 0.8859, 0.1055], ["H", "2i", 0.0199, 0.5884, 0.8427], ["H", "2i", 0.167, 0.3001, 0.6895], ["H", "2i", 0.2504, 0.215, 0.192], ["H", "2i", 0.3747, 0.0198, 0.658], ["H", "2i", 0.3816, 0.4941, 0.4353], ["H", "2i", 0.4963, 0.6408, 0.0574], ["O", "2i", 0.1287, 0.4999, 0.32], ["O", "2i", 0.3206, 0.5124, 0.9141], ["O", "2i", 0.4541, 0.9236, 0.1784], ["O", "2i", 0.4709, 0.7083, 0.5794], ["N", "2i", 0.2939, 0.6099, 0.4514], ["N", "2i", 0.3848, 0.724, 0.0417]], "relaxed_in": "r²SCAN+rVV10", "starting_structure": "a measured one from the Crystallography Open Database"}, "values": {"filled_shells": {"C 2p": {"electrons_per_atom": 2.5, "centre_eV": -5.07, "lower_mark_eV": -9.6, "upper_mark_eV": -1.2}, "H 1s": {"electrons_per_atom": 0.6, "centre_eV": -6.0, "lower_mark_eV": -9.9, "upper_mark_eV": -3.1}, "O 2p": {"electrons_per_atom": 4.6, "centre_eV": -3.01, "lower_mark_eV": -6.4, "upper_mark_eV": -0.6}, "N 2p": {"electrons_per_atom": 3.7, "centre_eV": -5.68, "lower_mark_eV": -10.7, "upper_mark_eV": -1.1}}, "shares_within_0.3_eV_of_the_valence_band_top_percent": {"C 2p": 77, "O 2p": 21, "N 2p": 1, "the rest": 1}, "shares_within_0.3_eV_of_the_conduction_band_bottom_percent": {"C 2p": 76, "O 2p": 22, "N 2p": 1, "the rest": 2}, "shares_of_the_highest_filled_state_percent": {"C 2p": 79, "O 2p": 19, "N 2p": 2, "the rest": 1}, "shares_of_the_lowest_empty_state_percent": {"C 2p": 76, "O 2p": 22, "the rest": 2}}, "ground_state": {"method": "r²SCAN+rVV10", "program": "our DFT code", "energy_above_hull_meV_per_atom": 167, "magnetic_order": "none"}, "notes_on_the_results": {"notes": ["What a shell has below the lowest energy that is counted, as in the 2s bands of N, O and F, is left out, so its count can be short. That limit may run through a band here, so the marks and centres of N 2p may depend on it.", "The remaining notes are on the crystal's structure and ground state.", "In our tests on crystals of molecules, so narrow a gap in r²SCAN+rVV10 was typically 25 to 40% narrower than HSE06's, which may itself be too narrow."]}, "run_times": {"this_property": ["Our DFT code, r²SCAN+rVV10 single point with density of states (52 atoms, 48 k-points, 392-point k-mesh for the density of states): 1.9 min on 16 vCPUs (AMD EPYC)."]}}